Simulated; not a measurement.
{"formula": "VCoSb", "space_group": "F-43m", "property": "phonon-limited electrical resistivity", "method": {"name": "An attempt at harmonic phonons and their coupling to each spin's electrons by linear response in PBEsol, without spin–orbit coupling, and then at the Boltzmann equation with the spins held as they came out, whose result our own script scales to the converged plasma energies", "program": "dft"}, "notes": ["Magnons and disorder of the spins are left out. They add to the resistivity and mix the two spins' currents, the more so the nearer the ordering temperature is, which isn't calculated here.", "These numbers are for spins that are held in order, which can itself make directions differ. If the real crystal orders only below 300 K, or not at all, then at 300 K its current isn't polarised, and any disordered moments may scatter more than the phonons do.", "It's in PBEsol since we don't run r²SCAN's linear response on magnets.", "The remaining notes are on the crystal's structure and ground state.", "r²SCAN puts the magnetic metals Cr, Fe and Co too low in energy beside many of their compounds, so one that has been made can seem unstable, most of all where that element is among its competing phases.", "r²SCAN can give a metal moments that are too large, or that the real one lacks, and can choose the wrong order.", "r²SCAN's large moments on V made several metals' volumes over 5% too large in our tests."], "caution": "Some of these results are doubtful; see the notes after them.", "structure": {"cell": {"a": 5.812}, "sites": [["V", "4a", 0, 0, 0], ["Co", "4c", 0.25, 0.25, 0.25], ["Sb", "4b", 0.5, 0.5, 0.5]], "relaxed_in": "r²SCAN", "starting_structure": "a calculated one from the Materials Project"}, "values": {"resistivity_300K_microohm_cm": null}, "ground_state": {"method": "r²SCAN", "program": "dft", "energy_above_hull_meV_per_atom": 53, "magnetic_order": "ferrimagnetic"}, "notes_on_the_results": {"notes": ["No value is given. PBEsol loses or turns 46% of its moments, so the response would be of another state than the ground state's. Either state may be the real one.", "The run's numbers follow all the same. They may be far off.", "The DFT code relaxed the crystal again in PBEsol, starting from the ground state's magnetic order, where its volume is 3.4% smaller. The moments within its atoms' spheres are 52% below the ground state's, and its net moment is 1.00 μB per formula unit, against the ground state's 1.00. Linear response gave its harmonic phonons and their coupling to each spin's electrons, on a mesh that stands for a supercell 12 Å wide.", "With the spins held as they came out, the Boltzmann equation gives a perfect crystal 439 μΩ cm from phonons at 300 K. The mean free path, weighted by the current, is 0.820 nm. That is so short that a real crystal's resistivity would begin to saturate.", "Carriers, in PBEsol: those of the majority spin have a plasma energy of 1.88 eV and 1.05 states per eV per atom, with λ = 1.25 and λ_tr = 1.31. Those of the minority have next to no states at the Fermi level. λ_tr counts each collision by how much it turns the current.", "By Ziman's formula, each spin's conductivity goes as its plasma energy squared over λ_tr. If only phonons scatter, and no collision flips a spin, the current's spin polarisation is then +100%.", "By Drude's formula, the resistivity is scaled from the plasma energies on the Fermi surface's mesh to the converged ones. On half as many points along each axis of that mesh, it differs by 3%. For any spin that carries much of the current, the full mesh's density of states is within 3% of the converged one. The phonons' own mesh wasn't refined. The phonons were calculated directly at none of the wavevectors that would double the primitive cell, so an instability there could be missed."], "on_the_method": {"known_error": "It leaves out magnons and disorder of the spins, and in our tests it gave 0.24 to 0.79 times the measured resistivities of seven magnets that are ordered at 300 K, and Fe's current a polarisation of 21%, against 77% measured in a film (arXiv:2412.20531). Those runs had passed the checks that this one failed."}}, "run_times": {"this_property": ["PBEsol single point (3 atoms, 6×6×6 k-mesh, spin-polarised): 5 s on 4 vCPUs (AMD EPYC).", "PBEsol relaxation, 2 runs (3 atoms, spin-polarised, 4 steps): 8 s (9×9×9 k-mesh) and 16 s (16×16×16 k-mesh) on 4 vCPUs (AMD EPYC).", "PBEsol DFPT electron–phonon coupling with its ground state and Boltzmann resistivity (3 atoms, 9×9×9 k-mesh, 3×3×3 q-mesh, 24×24×24 fine k- and q-mesh, spin-polarised): 4.3 min on 16 vCPUs (AMD EPYC).", "Together these used 70 vCPU-minutes."]}}